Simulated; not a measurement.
{"formula": "Cs2Sb", "space_group": "Pnma", "property": "an insulator's quasiparticle gap, with spin–orbit coupling", "method": {"name": "G₀W₀ with spin–orbit coupling, starting from the crystal as relaxed in r²SCAN+rVV10", "program": "dft", "run_in": "G₀W₀ with spin–orbit coupling", "as_run": ["G₀W₀ from r²SCAN, by the DFT code, on the structure that r²SCAN+rVV10 relaxed in the DFT code, with the screening's full dependence on frequency and without phonons. Each band edge is then moved as spin–orbit coupling moves it in r²SCAN."], "by_quantity": ["band gap, least direct gap: G₀W₀ from r²SCAN, plus r²SCAN's shift by spin–orbit coupling"], "in_general": "One step of many-body perturbation theory corrects the band edges, usually r²SCAN's. With elements beyond Ni, each then moves as spin–orbit coupling moves it in r²SCAN. Excitons and phonons are left out. On 23 heavy-atom crystals it missed measured gaps by 0.2 eV on average and 0.9 at worst, mostly too wide. Beyond those, CsF's was 0.8 too narrow. Copper's filled d levels make gaps about 1 eV too narrow, probably partly because our basis is incomplete. The DFT code calculates the quasiparticle levels, and r²SCAN's with and without the coupling. Our own scripts extrapolate the first in plane waves and k-points, interpolate them onto the crystal's denser bands, and add the coupling's effect.", "caveats": ["No parameter was fitted to measurement, but r²SCAN is G₀W₀'s usual start here because it came nearest to measured gaps in tests, which may have included this crystal."]}, "notes": ["G₀W₀ from r²SCAN, by the DFT code, on the structure that r²SCAN+rVV10 relaxed in the DFT code, with the screening's full dependence on frequency and without phonons. Each band edge is then moved as spin–orbit coupling moves it in r²SCAN."], "values": {"band_gap_by_G₀W₀_plus_r²SCAN's_shift_by_spin–orbit_coupling_in_eV": 1.15, "least_direct_gap_by_G₀W₀_plus_r²SCAN's_shift_by_spin–orbit_coupling_in_eV": 1.23, "excess_of_the_least_direct_gap_over_the_band_gap_by_G₀W₀_plus_r²SCAN's_shift_by_spin–orbit_coupling_in_eV": 0.08}, "structure": {"cell": {"a": 16.051, "b": 6.346, "c": 11.129}, "sites": [["Cs", "4c", 0.0048, 0.25, 0.1727], ["Cs", "4c", 0.207, 0.25, 0.9123], ["Cs", "4c", 0.255, 0.25, 0.245], ["Cs", "4c", 0.4416, 0.25, 0.918], ["Sb", "4c", 0.1665, 0.25, 0.569], ["Sb", "4c", 0.347, 0.25, 0.5959]], "relaxed_in": "r²SCAN+rVV10", "starting_structure": "a measured one from the Crystallography Open Database"}, "notes_on_the_results": {"notes": ["Band gap in G₀W₀, with spin–orbit coupling: 1.15 eV, indirect, from a point near k = (0.5, 0.29, 0) to Γ. The least direct gap is 1.23 eV, at Γ. Here k is in the reciprocal axes of the conventional cell. Without the coupling the band gap is 1.21 eV. The steps and the error that follow are of that gap.", "In r²SCAN without rVV10, G₀W₀'s two edge states lie 0.64 eV apart. With bare exact exchange in place of r²SCAN's exchange and correlation they would lie 5.2 eV apart, so screening takes back 4.0 eV. The quasiparticles' weights Z are 0.73 at the top and 0.76 at the bottom.", "Convergence: 8 k-points, with the screening and the empty bands cut off at 100 eV, give an unconverged 1.17 eV. Extrapolating the mesh, from 4 and 8 points, changes that by 0.00 eV. Extrapolating the basis, by runs with harder PAW files and cutoffs of up to 260 eV on a coarser mesh, and by a remainder that is fitted to higher cutoffs in small cells, changes it by +0.04 eV. The numerical error is about ±0.05 eV, mostly from the basis."], "on_the_method": {"caveats": ["The numerical error is about ±0.05 eV, mostly from the basis."], "uncertainty_of_the_calculation": {"band gap": "0.05 eV"}}}, "run_times": {"this_calculation": ["G₀W₀@r²SCAN quasiparticle energies with their ground state, 3 runs (24 atoms): from 51 s (2 k-points, 2,706 bands, 100 eV screening cutoff) to 2.4 min (2 k-points, 2,926 bands, 105 eV screening cutoff) on 16 vCPUs (AMD EPYC), summing to 4.8 min.", "G₀W₀@r²SCAN quasiparticle energies with their ground state, 3 runs (24 atoms): from 1.9 min (8 k-points, 2,706 bands, 100 eV screening cutoff) to 24 min (2 k-points, 10,948 bands, 260 eV screening cutoff) on 60 vCPUs, summing to 33 min.", "r²SCAN+rVV10 single point with band energies, 2 runs (24 atoms, 24 k-points, bands at 2 k-points): 29 to 31 s each on 16 vCPUs (Intel Xeon).", "r²SCAN single point (24 atoms, 8 k-points): 16 s on 4 vCPUs (AMD EPYC).", "r²SCAN single point (24 atoms, 36 k-points): 10 s on 16 vCPUs (AMD EPYC).", "r²SCAN single point with band energies, 4 runs (24 atoms, 24 k-points): from 10 s (bands at 2 k-points) to 26 s (bands at 55 k-points) on 16 vCPUs (AMD EPYC), summing to 61 s.", "r²SCAN+SOC single point with band energies (24 atoms, 16 k-points, with a search for the band edges over many further k-points): 84 s on 16 vCPUs (AMD EPYC).", "Together these used 35 vCPU-hours."]}}